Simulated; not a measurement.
{"formula": "Th4GeAsS2", "space_group": "P2/m", "property": "electric field gradients and quadrupole couplings", "method": {"name": "r²SCAN+rVV10", "program": "dft", "known_error": "In our tests on 74 crystals, 83 quadrupole couplings of various elements lay typically 10% from the measured ones, and within 25% four times in five, though small ones can be far off."}, "notes": ["The gradients are for atoms at rest. Vzz is the tensor's principal value of largest size. A coupling is the size of eQVzz/h, for the isotope's tabulated quadrupole moment Q (Stone, IAEA, INDC(NDS)-0833, 2021). A site's number counts its element's sites in the structure's order.", "Spin–orbit coupling is left out, which can move the gradients at and beside Th. In our tests it moved some heavy elements' by next to nothing, and Bi's in Bi₂Se₃ by over half.", "We haven't compared a gradient at Th1 and Th2 with measurement, so the known error doesn't cover it."], "values": {"sites": {"Th1": {"Vzz_1e21_V_per_m2": -4.41, "asymmetry": 0.63, "isotope": "229Th", "quadrupole_coupling_size_MHz": 332, "highest_NQR_line_MHz": 93.4}, "Th2": {"Vzz_1e21_V_per_m2": 4.77, "asymmetry": 0.69, "isotope": "229Th", "quadrupole_coupling_size_MHz": 359, "highest_NQR_line_MHz": 99.8}, "Ge": {"Vzz_1e21_V_per_m2": 0.43, "asymmetry": 0.5, "isotope": "73Ge", "quadrupole_coupling_size_MHz": 2.05, "highest_NQR_line_MHz": 0.334}, "As": {"Vzz_1e21_V_per_m2": -0.84, "asymmetry": 0.75, "Vzz_axis": "along c", "isotope": "75As", "quadrupole_coupling_size_MHz": 6.3, "highest_NQR_line_MHz": 3.44}, "S1": {"Vzz_1e21_V_per_m2": -0.72, "asymmetry": 0.16, "isotope": "33S", "quadrupole_coupling_size_MHz": 1.2, "highest_NQR_line_MHz": 0.604}, "S2": {"Vzz_1e21_V_per_m2": -0.6, "asymmetry": 0.03, "isotope": "33S", "quadrupole_coupling_size_MHz": 0.999, "highest_NQR_line_MHz": 0.5}}}, "structure": {"cell": {"a": 7.113, "b": 4.183, "c": 7.251, "beta": 109.83}, "sites": [["Th", "2m", 0.2594, 0, 0.7557], ["Th", "2n", 0.258, 0.5, 0.2503], ["Ge", "1a", 0, 0, 0], ["As", "1f", 0, 0.5, 0.5], ["S", "1e", 0.5, 0.5, 0], ["S", "1g", 0.5, 0, 0.5]], "relaxed_in": "r²SCAN+rVV10", "starting_structure": "a calculated one from the Alexandria database"}, "ground_state": {"method": "r²SCAN+rVV10", "program": "dft", "energy_above_hull_meV_per_atom": 3, "magnetic_order": "none"}, "notes_on_the_results": {"notes": ["By Löwdin's projections, As's p orbital along the axis of Vzz holds 1.27 electrons, and the two across it 1.27 each on average. These counts move charge from anions to cations, so they compare only between sites with like neighbours, and to about 0.03 electron. In our tests an imbalance of under 0.2 electron followed the gradient poorly.", "At Th1, Th2, Ge, S1 and S2, a coarser mesh of k-points may change the gradient by up to a quarter, or by 0.04 × 10²¹ V/m² where it is small."]}, "run_times": {"this_property": ["r²SCAN+rVV10 single point with electric field gradients, 2 runs (8 atoms): 22 s (972 k-points) and 50 s (1,920 k-points) on 16 vCPUs (Intel Xeon).", "r²SCAN+rVV10 single point (8 atoms, 420 k-points): 20 s on 16 vCPUs (Intel Xeon).", "Together these used 25 vCPU-minutes."]}}